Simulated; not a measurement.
{"fragment": "W(C2H4)Cl5", "formula": "WC2H4Cl5", "face": "W(110)", "about": "Part of a network of reactions for the thermal atomic layer deposition of W on itself. The slab was cut from the crystal at rev-vdW-DF2's lattice (a = 3.172 Å), and is 6.7 Å thick, with its lowest 50% of atoms held. In rev-vdW-DF2's tests of this slab with Cl, CO and an adatom, a finer k-mesh than the energies' moved an energy of adsorption by up to 0.04 eV (2.1%), a wider cell (where the site was the same) by 0.010 eV (0.5%), and more held layers by 0.02 eV (0.8%), where the percentages are of those energies' mean size.", "method": "Plane-wave PAW DFT. rev-vdW-DF2 made the structures and vibrations, from starts that learned potentials proposed, and r²SCAN+rVV10, optB88-vdW and RPBE are single points on those structures. optB88-vdW is close kin to rev-vdW-DF2, so their agreement shows little, and RPBE has no dispersion, so it binds large fragments too weakly. A star marks what is adsorbed. Each fragment is alone in its cell on a clean face, where a film that grows is crowded and rough. Energies are electronic, with no zero-point energy unless they say so. The slab is W64, with its lowest 32 atoms held, in a cell of 1.14 nm² by 27.5 Å, with a dipole correction. Its k-mesh is 3×3 for structures and 3×3 for energies, which are extrapolated from a Gaussian smearing of 0.2 eV. Each energy had a search for lower electronic states. rev-vdW-DF2's also tested for a magnet, and the other methods have spin only where it found one. Free molecules and solids were relaxed in rev-vdW-DF2 too, in cells and meshes of their own, and each method has one cutoff for them and the slab. Atoms count as bonded within 1.22 times the sum of their covalent radii plus 0.1 Å, and hollows of different stacking aren't told apart. Wavenumbers are with the slab held still, so by the reduced mass the stretch of a bond to one of its atoms is too low, by up to about half where that atom is much the lighter.", "search": "The learned potential PET-MAD relaxed 112 starts, which were made by docking it at random sites. It then tried 96 changes to the lowest. Another learned potential relaxed 144 more starts. DFT relaxed 5 of the proposed structures.", "known_errors": ["Against 9 binding energies of H, O and small molecules on Ru, Rh and Ir, derived from measurements, the mean absolute error was 0.33 eV (29% of the mean size) in rev-vdW-DF2, 0.49 (43%) in r²SCAN+rVV10, 0.33 (29%) in optB88-vdW and 0.29 (25%) in RPBE. In rev-vdW-DF2, all of them were too strong. RPBE's error is mostly that of NH₃ and two alkanes, which it binds too weakly or not at all. In rev-vdW-DF2, 7 differences between them of over 0.2 eV (0.61 on average) were 25% off, and 100% had the right sign. So rev-vdW-DF2 missed our pass mark (0.2 eV and 25%, with differences under 50% off and 85% right in sign). Trends between faces are barely tested. No measured case had a halogen, a precursor or a large ligand, or was on Mo or a compound.", "In all 26 whole reactions that were checked against tabulated enthalpies (of metal halides, carbonyls and RuO₄), all four methods put the way from the gaseous precursor to the film too far uphill, by a mean 1.6 to 1.9 eV a molecule (47% to 57% of the mean size). Their spread doesn't show this error, and how it's shared among the steps is unknown.", "A random 75 early fragments were searched again, about three times as hard and from another seed. In rev-vdW-DF2 that found a state over 0.1 eV lower (3% of a mean formation energy) in 6 of them, by at most 0.8 eV. The larger ones among them had had about 50 to 65 starts on PET-MAD, where later ones have 112."], "first_starts_that_became_something_else_on_PET-MAD": {"W(C2H4)Cl3* + 2 Cl*": 49, "W(C2H4)Cl2* + 3 Cl*": 21, "W(C2H4)Cl4* + Cl*": 17, "W(CH2CH)Cl2* + 3 Cl* + H*": 7, "others": 11}, "formation_energy_eV": {"reaction": "W(solid) + 2 CH4(g) + 5 HCl(g) → W(C2H4)Cl5* + 4.5 H2(g)", "rev-vdW-DF2": -2.28, "r²SCAN+rVV10": -2.67, "optB88-vdW": -2.69, "RPBE": 0.07, "range": "2.76 eV, 143% of their mean size (0.41 eV without RPBE)", "signs": "differ, but only by RPBE's"}, "in_rev-vdW-DF2": {"bonded": "Cl to 1 W; Cl to 3 W; Cl to 2 W", "bonds_to_the_slab_Å": {"Cl8–W(s)": [2.5], "Cl9–W(s)": [2.56, 2.6, 2.81], "Cl10–W(s)": [2.55, 2.63]}, "own_bonds_Å": {"W1–C2": 2.17, "W1–C5": 2.14, "C2–C5": 1.44, "W1–Cl8": 2.41, "W1–Cl9": 2.8, "W1–Cl10": 2.57, "W1–Cl11": 2.31, "W1–Cl12": 2.27}, "bader_charge_e": -1.24, "bader_charges_e": {"W1": 1.8, "C2": -0.23, "C5": -0.21, "Cl8": -0.57, "Cl9": -0.61, "Cl10": -0.59, "Cl11": -0.49, "Cl12": -0.47}, "work_function_eV": {"clean": 5.02, "with_it": 5.04}, "d_band_centre_of_the_bonded_atoms_when_clean_eV": 0.0, "moment_of_the_cell_μB": 0.82, "largest_move_of_a_slab_atom_Å": 0.09, "wavenumbers_cm-1": "28 30 47 63 69 80 85 103 114 130 142 152 174 180 195 207 217 251 278 347 368 449 535 697 750 777 936 954 1152 1171 1396 1434 3000 3003 3061 3080", "poses_and_their_eV_above_it_on_the_structures_mesh": [["Cl to 1 W; Cl to 3 W; Cl to 2 W", 0.0], ["Cl to 2 W (×2); Cl to 1 W", 0.14]], "structure_Å": "W1 0.00 0.00 4.03; C2 1.17 -1.68 4.75; H3 2.17 -1.38 5.09; H4 1.17 -2.55 4.09; C5 0.03 -1.44 5.61; H6 0.18 -0.96 6.59; H7 -0.82 -2.12 5.59; Cl8 -1.11 -1.55 2.55; Cl9 -0.68 1.87 2.06; Cl10 1.78 -0.18 2.18; Cl11 -2.02 0.66 4.94; Cl12 1.39 1.56 4.91; W(s) -1.06 -1.53 0.05; W(s) 0.82 1.09 0.08; W(s) -0.12 3.70 0.00; W(s) -1.99 1.11 0.00; W(s) 1.74 -1.52 0.01"}, "doubts": ["Some of these results are doubtful; see the notes after them."], "notes_on_the_results": {"doubts": ["In DFT 3 of its 5 starts didn't stay whole, and the lowest of those became W(C2H4)Cl* + 4 Cl*, so this minimum may be a high and short-lived one, whose energy is no guide to how strongly the face binds it."]}, "run_times": ["a search for a fragment's poses with the learned potential PET-MAD (76 atoms): 1,169 s on 16 vCPUs (Intel Xeon).", "relaxations with a learned potential, and not DFT (76 atoms): 31 s on one shared H100.", "rev-vdW-DF2 relaxation of a slab, 6 runs (64 to 76 atoms): 78 to 6,962 s each on 16 vCPUs (AMD EPYC, Intel Xeon).", "rev-vdW-DF2 single point on a slab, with a search for lower electronic states, 3 runs (64 to 76 atoms): 57 to 1,089 s each on 16 vCPUs (AMD EPYC, Intel Xeon).", "r²SCAN+rVV10 single point on a slab, with a search for lower electronic states, 2 runs (64 to 76 atoms): 232 to 416 s each on 16 vCPUs (AMD EPYC, Intel Xeon).", "optB88-vdW single point on a slab, with a search for lower electronic states, 2 runs (64 to 76 atoms): 48 to 866 s each on 16 vCPUs (AMD EPYC, Intel Xeon).", "RPBE single point on a slab, with a search for lower electronic states, 2 runs (64 to 76 atoms): 58 to 230 s each on 16 vCPUs (AMD EPYC, Intel Xeon).", "rev-vdW-DF2 force constants of an adsorbate by finite differences in the DFT code, 2 runs (76 atoms): 1,951 to 2,005 s each on 16 vCPUs (AMD EPYC)."]}